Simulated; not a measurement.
{"formula": "CaLaPt2", "space_group": "Fm-3m", "property": "orbital make-up of the electronic states", "method": {"name": "r²SCAN, with Löwdin's projections of the states", "program": "our DFT code", "known_error": "In our tests on 61 crystals, our DFT code and VASP agreed within 0.05 eV on a centre and 1 point on a share nine times in ten, but another choice of orbitals often changes a share by 10 to 60% of itself, and typically moves a centre by 0.1 eV, or by 0.3 for an early metal's d and 0.7 for a metal's p."}, "notes": ["Our DFT code projects the states on free atoms' orbitals, made orthogonal by Löwdin's method, and our own script averages over energy, so counts and shares are approximate.", "A shell's centre is the mean energy of the middle 80% of its filled states, over all its element's atoms, and its marks are the means around their 10% and 90% points. Its count includes its share of the bonds, so a formally empty shell has one too.", "Energies are from the Fermi level, and states are counted down to −12 eV, or −17 for La 5d. A shell may have gaps between its marks, so its centre is a mean and needn't be a level. Weight in a distant band can pull a mark far out, and the centre too.", "Densities of states are of both spins, and are converged to about 5%, except beside narrow peaks and in dips. Those at the Fermi level are averaged over about 0.1 eV, so beside a steep edge they take in its tail.", "The rest of the states lies in shells that aren't named, such as most elements' outer s, or in no orbital, as between the atoms. Most metals' empty p shells aren't projected on, so their neighbours' counts and shares take in part of that weight.", "The empty d shell of Ca is projected on for the shares, and not for the counts.", "The d shells of Ca and La are wide enough to take in part of the neighbours' states, so their weight in the filled states and at the Fermi level can be too high.", "The f shell of La is empty in the free atom, so its count is mixed in from other states, and its weight in the filled states and at the Fermi level depends much on the projection.", "These states are calculated without spin–orbit coupling, which would split Pt 5d.", "The remaining notes are on the crystal's structure and ground state.", "The crystal lies 59 meV per atom above another structure of this formula, one from Alexandria in space group Amm2."], "values": {"filled_shells": {"La 5d": {"electrons_per_atom": 2.3, "centre_eV": -3.11, "lower_mark_eV": -4.6, "upper_mark_eV": -0.4}, "La 4f": {"electrons_per_atom": 0.2, "centre_eV": -2.69, "lower_mark_eV": -3.8, "upper_mark_eV": -0.8}, "Pt 5d": {"electrons_per_atom": 9.2, "centre_eV": -3.11, "lower_mark_eV": -4.0, "upper_mark_eV": -2.1}}, "states_at_the_fermi_level_per_eV_per_atom": 0.45, "mean_states_per_eV_per_atom_in_ranges_from_the_fermi_level": {"−1.5 to 0 eV": 0.32, "−0.3 to 0 eV": 0.42, "0 to 0.3 eV": 0.53, "0 to 1.5 eV": 0.6}, "shares_at_the_fermi_level_percent": {"La 5d": 41, "Pt 5d": 16, "Ca 3d": 12, "La 4f": 3, "the rest": 28}, "states_at_the_fermi_level_per_eV_per_atom_of_its_element": {"Ca 3d": 0.22, "La 5d": 0.74, "La 4f": 0.051, "Pt 5d": 0.15}}, "structure": {"cell": {"a": 7.134}, "sites": [["Ca", "4a", 0, 0, 0], ["La", "4b", 0.5, 0.5, 0.5], ["Pt", "8c", 0.25, 0.25, 0.25]], "relaxed_in": "r²SCAN", "starting_structure": "a calculated one from the Alexandria database"}, "ground_state": {"method": "r²SCAN", "program": "our DFT code", "energy_above_hull_meV_per_atom": 59, "magnetic_order": "none"}, "notes_on_the_results": {"notes": ["Within 1.5 eV of the Fermi level the density of states, per eV and atom and averaged over about 0.1 eV, is highest (0.90) at −1.40 eV. Within 1.5 eV of the Fermi level it is lowest (0.069) at −1.00 eV."]}, "run_times": {"this_property": ["Our DFT code, r²SCAN single point with density of states, 2 runs (4 atoms, 9×9×9 k-mesh, 16×16×16 k-mesh for the density of states): 12 to 20 s each on 4 vCPUs (Intel Xeon).", "Of these, the runs added for the analysis of the shells (methods run: r²SCAN) used 48 vCPU-seconds.", "Of these, the runs added for the analysis of the Fermi level (methods run: r²SCAN) used 80 vCPU-seconds.", "A calculation may also rest on runs that weren't added for it."]}}